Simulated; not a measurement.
{"formula": "CuAlTe0.5S1.5", "space_group": "I-42d", "property": "random alloy", "of": {"alloy": "CuAl(Te1-xSx)2", "x": 0.75}, "method": {"name": "r²SCAN+rVV10 on a special quasirandom cell of 96 atoms, at 0 K and without the entropy of mixing; the gap is HSE06's without spin–orbit coupling, self-consistent on one k-point, plus what a dense mesh adds in the end members, and with degenerate band edges averaged", "program": "The DFT code, and icet 4.0 for the arrangement", "known_error": "In our tests on 14 alloys of tetrahedral semiconductors, the gap (with spin–orbit coupling, where that was calculated) was on average 0.2 eV narrower than the measured one (mostly at low temperature)."}, "notes": ["The distances are means over each shared site's 4 nearest atoms.", "The formation energy is relative to fcc Cu, fcc Al, orthorhombic S₈ and trigonal Te."], "caution": "Some of these results are doubtful; see the notes after them.", "values": {"band_gap_eV": 2.34, "band_gap_with_spin_orbit_eV": 2.32, "gap_type": null, "bowing_at_this_x_eV": null, "end_members_gaps_in_this_structure_eV": {"CuAlTe2": 2.27, "CuAlS2": 3.14}, "mixing_energy_meV_per_atom": 45.4, "interaction_parameter_eV_per_shared_site": 0.484, "formation_energy_eV_per_atom": -0.78, "density_g_per_cm3": 4.17, "volume_Å3_per_atom": 20.15, "volume_above_vegards_law_percent": -0.2, "mean_nearest_neighbour_distances_Å": {"Cu–Te": 2.55, "Cu–S": 2.32, "Al–Te": 2.57, "Al–S": 2.28}}, "structure": {"cell": {"a": 5.46, "c": 10.814}, "sites": [["Cu", "4a", 0, 0, 0], ["Al", "4b", 0, 0, 0.5], [{"Te": 0.25, "S": 0.75}, "8d", 0.2525, 0.25, 0.125]], "relaxed_in": "r²SCAN+rVV10", "starting_structure": "one between the relaxed CuAlTe2 and CuAlS2, both begun in the structure of CuAlTe2, which is a calculated one from the Materials Project"}, "ground_state": {"method": "r²SCAN+rVV10", "program": "dft", "energy_above_hull_meV_per_atom": 45}, "notes_on_the_results": {"notes": ["The valence top has only 19% of its weight at Γ, unlike an end member's, so the gap counts as neither direct nor indirect. It may be narrower in a larger cell.", "The gap with spin–orbit coupling is HSE06's, less the 0.02 eV that the coupling takes from r²SCAN+rVV10's gap in this cell.", "The bowing has no value, since a band edge is unlike the end members'. Taken as they stand, the gaps would give 3.13 eV.", "The structure is the supercell's average, in CuAlTe2's symmetry, and the atoms lie up to 0.43 Å from its sites. A learned potential took the relaxation's first steps, and DFT finished it."]}, "run_times": {"this_property": ["r²SCAN+rVV10 single point, 4 runs (8 atoms): from 4 s (32 k-points) to 13 s (96 k-points) on 4 vCPUs (AMD EPYC), summing to 31 s.", "r²SCAN+rVV10 relaxation (8 atoms, 75 k-points, 5 steps): 21 s on 4 vCPUs (AMD EPYC).", "r²SCAN+rVV10 single point with band energies, 3 runs (8 atoms): from 8 s (75 k-points, bands at 30 k-points) to 10 s (75 k-points, bands at 49 k-points) on 4 vCPUs (AMD EPYC), summing to 26 s.", "r²SCAN+rVV10+SOC single point with band energies, 2 runs (8 atoms): 22 s (12 k-points, bands at 3 k-points) and 31 s (32 k-points, bands at 9 k-points) on 4 vCPUs (AMD EPYC).", "r²SCAN+rVV10+SOC single point with band energies (8 atoms, 32 k-points, with a search for the band edges over many further k-points): 13 s on 16 vCPUs (AMD EPYC).", "The learned potential PET-MAD, first guess at the structure, which DFT may not use (8 atoms): 13 s on 4 vCPUs (AMD EPYC).", "r²SCAN+rVV10 single point, 3 runs (8 atoms): from 9 s (75 k-points, spin-polarised) to 9 s (96 k-points) on 4 vCPUs (AMD EPYC), summing to 27 s.", "r²SCAN+rVV10 relaxation (8 atoms, 75 k-points, 5 steps): 11 s on 4 vCPUs (AMD EPYC).", "r²SCAN+rVV10 relaxation (96 atoms, 2×2×2 k-mesh, 4 steps): 79 s on 16 vCPUs (AMD EPYC).", "r²SCAN+rVV10 single point with band energies, 3 runs (8 atoms): from 7 s (75 k-points, bands at 11 k-points) to 12 s (75 k-points, bands at 61 k-points) on 4 vCPUs (AMD EPYC), summing to 26 s.", "r²SCAN+rVV10 single point with band energies (96 atoms, 1 k-point, bands at 5 k-points): 41 s on 16 vCPUs (AMD EPYC).", "The learned potential PET-MAD, relaxations of the shaken end members, with the choice of their supercell (96 atoms): 69 s on 4 vCPUs (AMD EPYC).", "HSE06 single point with band energies, 2 runs (8 atoms, bands at 3 k-points): 37 s (12 k-points) and 43 s (75 k-points) on 16 vCPUs (AMD EPYC).", "HSE06 single point with band energies, 2 runs (8 atoms, bands at 3 k-points): 11 s (12 k-points) and 13 s (75 k-points) on 16 vCPUs (AMD EPYC).", "icet and the learned potential PET-MAD, search for a special quasirandom structure, and its relaxation to start DFT from (96 atoms): 70 s on 4 vCPUs (AMD EPYC).", "r²SCAN+rVV10+SOC single point with band energies (8 atoms, 12 k-points, bands at 3 k-points): 13 s on 4 vCPUs (AMD EPYC).", "r²SCAN+rVV10+SOC single point with band energies (96 atoms, 1 k-point, bands at 1 k-point): 65 s on 16 vCPUs (AMD EPYC).", "HSE06 single point with unfolded bands (96 atoms, 1 k-point, bands at 2 k-points): 25 min on 16 vCPUs (AMD EPYC).", "Together these used 8.4 vCPU-hours.", "Of these, the runs added for a random alloy's supercell (methods run: r²SCAN+rVV10, a learned potential, HSE06, r²SCAN+rVV10+SOC) used 8.3 vCPU-hours.", "A calculation may also rest on runs that weren't added for it.", "Its runs, timed or not, include those on its pure end members."]}}